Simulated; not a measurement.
{"formula": "Sr2IrPd3As4", "space_group": "P-4m2", "property": "plasma frequency and Fermi velocity", "method": {"name": "r²SCAN", "program": "The DFT code and BoltzTraP2 26.3.1", "known_error": "In our tests on 28 metals, its plasma frequencies missed the measured ones by 13% in the median and were mostly too high, most of all in the magnets Fe and FeSn, at 1.7 and 2.6 times the measured."}, "notes": ["BoltzTraP2 interpolated the bands from 660 irreducible k-points. The sums over the Fermi surface are at 300 K, without spin–orbit coupling. The plasma frequency is Drude's, unscreened. All electrons are taken to have one mean free path λ, which isn't calculated. Correlations that make electrons heavier are left out.", "These are the figures of the magnetic order that is given, and can change much with that order."], "caution": "The crystal's structure or ground state is in some doubt; see the notes after the results.", "values": {"plasma_frequency_eV": 3.94, "rms_fermi_velocity_1e5_m_per_s": 4.45, "resistivity_times_mean_free_path_1e-16_ohm_m2": 16.4, "lowest_plasma_frequency_eV": 1.58, "highest_plasma_frequency_eV": 4.7, "resistivity_times_mean_free_path_along_best_axis_1e-16_ohm_m2": 11.8, "resistivity_times_mean_free_path_along_worst_axis_1e-16_ohm_m2": 78.3, "spin_polarisation_of_current_percent": 2}, "structure": {"cell": {"a": 4.424, "c": 10.078}, "sites": [["Sr", "2g", 0, 0.5, 0.2546], ["Ir", "1a", 0, 0, 0], ["Pd", "1b", 0.5, 0.5, 0], ["Pd", "2g", 0, 0.5, 0.6249], ["As", "1c", 0.5, 0.5, 0.5], ["As", "1d", 0, 0, 0.5], ["As", "2g", 0, 0.5, 0.8755]], "relaxed_in": "r²SCAN", "starting_structure": "a calculated one from the Alexandria database"}, "ground_state": {"method": "r²SCAN", "program": "dft", "energy_above_hull_meV_per_atom": 96, "magnetic_order": "ferromagnetic", "kind_of_order_is_decided_in_this_method": false}, "notes_on_the_results": {"notes": ["The plasma frequency is 4.70 eV in the ab plane and 1.58 along c, with a root mean square of 3.94.", "The resistivity times λ is 11.8 × 10⁻¹⁶ Ω m² in the ab plane and 78.3 along c, with a harmonic mean of 16.4.", "The mean plasma frequency is 2.81 eV for the majority spin and 2.77 eV for the minority spin, which add in squares. In these sums the two spins have 0.32 and 0.27 states per eV and atom, with root-mean-square velocities of 4.33 and 4.59 × 10⁵ m/s. With one relaxation time, the current's spin polarisation is 2%, in favour of the majority spin.", "The remaining notes are on the crystal's structure and ground state.", "The magnetic order is undecided, since the lowest states are too close to rank with confidence. DFT often gives a metal weak moments that the real one lacks, so this one's may not be real.", "The moments vanish in a run with spin–orbit coupling, so the magnetic order that is given may exist only without it."]}, "run_times": {"this_property": ["r²SCAN single point with band energies, 7 runs (10 atoms, 432 k-points, spin-polarised): from 23 s (bands at 115 k-points) to 2.4 min (bands at 320 k-points) on 16 vCPUs, summing to 11 min.", "BoltzTraP2, band interpolation and Boltzmann transport, 4 runs (10 atoms): from 7 s (12 bands, 50 irreducible k-points) to 12 s (11 bands, 660 irreducible k-points) on 4 vCPUs (AMD EPYC), summing to 35 s.", "Together these used 2.8 vCPU-hours."]}}